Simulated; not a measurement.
{"formula": "ScSbSe3", "space_group": "R3m", "property": "piezoelectric response", "method": {"name": "r²SCAN+rVV10, from the Berry phases and stresses of strained cells, the Born charges and the vibrations at Γ, at 0 K, with the response to a field in r²SCAN", "program": "dft", "known_error": "In our tests of r²SCAN on three crystals like wurtzite, d₃₃ was 2 to 20% from the measured one, and a soft crystal's coefficients, or those whose electrons' and atoms' parts largely cancel, can be much further off."}, "notes": ["The coefficients are the independent ones of one domain, in Voigt's notation, with x along a and y in the plane of a and b. e is for a held strain, and d for a free crystal. Both change sign in the inverted crystal.", "The values leave out spin–orbit coupling.", "The remaining notes are on the crystal's structure and ground state.", "Without spin–orbit coupling, a narrow gap in r²SCAN+rVV10 of a compound of Sb, Te, Hg or Tl can be too wide as well as too narrow.", "With spin–orbit coupling a gap in r²SCAN+rVV10 is usually too narrow, so it needn't be nearer the real one than the gap without."], "values": {"largest_longitudinal_e_C_per_m2": 1.5, "largest_longitudinal_d_pC_per_N": 20.5, "largest_shear_d_pC_per_N": 38.2, "size_of_hydrostatic_d_pC_per_N": 19.4, "largest_longitudinal_g_mV_m_per_N": 124, "largest_thickness_coupling_k2_percent": 11.1, "largest_shear_thickness_coupling_k2_percent": 9.9, "largest_clamped_film_e31f_C_per_m2": 1.41, "largest_harvesting_figure_GPa": 4.1, "e_C_per_m2": {"e15": 0.48, "e22": 1.23, "e31": 0.51, "e33": 0.82}, "d_pC_per_N": {"d15": 15.9, "d22": 17.4, "d31": 2.1, "d33": 15.2}, "elastic_constants_GPa": {"C11": 94.0, "C12": 29.0, "C13": 16.7, "C33": 49.1, "C44": 17.1, "C14": -6.1}}, "structure": {"cell": {"a": 3.935, "c": 28.501}, "sites": [["Sc", "3a", 0, 0, 0], ["Sb", "3a", 0, 0, 0.2031], ["Se", "3a", 0, 0, 0.38], ["Se", "3a", 0, 0, 0.6077], ["Se", "3a", 0, 0, 0.8157]], "relaxed_in": "r²SCAN+rVV10", "starting_structure": "a calculated one, made by putting other elements into a structure from the Materials Project or the Crystallography Open Database and relaxing it with the learned potential PET-OMat"}, "ground_state": {"method": "r²SCAN+rVV10", "program": "dft", "energy_above_hull_meV_per_atom": 41, "magnetic_order": "none"}, "notes_on_the_results": {"notes": ["The longitudinal e is largest in size along (x, y, z) = (0.00, 0.93, 0.36), at +1.50 C/m². Of that, +0.35 comes from the electrons with the atoms held, and +1.15 from the atoms' shifts, to which the vibration at 55 cm⁻¹ (44% Sb, 44% Se and 12% Sc, by kinetic energy) gives +1.51.", "A plate's most nearly longitudinal thickness vibration has a coupling k² of up to 11.1%, with the plate's normal along c. Along it, the static permittivity with the cell held is 12.2, and the stiffness against stretching is 49 GPa. A shear thickness vibration's k² is up to 9.9%, with the normal along a. Its motion is along (x, y, z) = (0.00, 0.94, −0.33), with an e of 1.32 C/m² in size and a stiffness at zero field of 34.6 GPa. The static permittivity along that normal is 51.6.", "In a film that its substrate holds in the plane, the transverse coefficient e₃₁,f, which is the charge on its faces for a stretch in the plane, is up to 1.41 C/m² in size, with the film's normal along (x, y, z) = (0.00, 1.00, 0.01). With that normal, e₃₁,f is −1.41 C/m² for a stretch along (x, y, z) = (1.00, 0.00, 0.00), against −0.20 for one across that. Of the −1.41, −0.32 comes from the electrons with the atoms held, and −1.09 from the atoms' shifts, to which the vibration at 108 cm⁻¹ (80% Se and 13% Sb, by kinetic energy) gives −0.55. The harvesting figure e₃₁,f²/ε is up to 4.1 GPa, with the normal along (x, y, z) = (0.00, 1.00, 0.03), where the film's relative permittivity is 54.5.", "In size, the largest longitudinal d is 20.5 pC/N, along (x, y, z) = (0.00, 0.94, 0.35). The largest voltage coefficient g of a plate with electrodes on its faces, which is d over the free crystal's permittivity, both along its normal, is 124 mV m/N, along c. The largest shear coefficient of any cut is 38.2 pC/N in size, with the field along a, and the shear in a plane that contains the field. The hydrostatic coefficient, which is the polarisation that an equal pressure on all sides gives, is 19.4 pC/N in size. For a field along the polar axis, in whichever sense gives the larger result, the least of the three principal strain coefficients is 2.1 pC/N, so the crystal swells in every direction.", "The remaining notes are on the crystal's structure and ground state.", "Another structure of this formula, one from Alexandria in space group P2_1/m, lies 14 meV per atom below the crystal."]}, "run_times": {"this_property": ["r²SCAN+rVV10 finite-difference Γ-point phonons with their ground state (5 atoms, 242 k-points): 37 s on 4 vCPUs (AMD EPYC 9R45).", "r²SCAN DFPT permittivity and Born charges with their ground state (5 atoms, 242 k-points, further k-points of its own for the field's response): 21 s on 16 vCPUs (AMD EPYC).", "r²SCAN+rVV10 single point with Berry-phase polarisation, 4 runs (5 atoms, 9×9×9 k-mesh): 35 s to 2.0 min each on 4 vCPUs, summing to 5.7 min.", "r²SCAN+rVV10 single point with Berry-phase polarisation (5 atoms, 9×9×9 k-mesh): 20 s on 16 vCPUs (AMD EPYC).", "Together these used 36 vCPU-minutes."]}}